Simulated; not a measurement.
{"formula": "Y2CuIn", "space_group": "P4/mmm", "property": "optical response and colour of a metal", "method": {"name": "r²SCAN", "program": "dft", "known_error": "In our tests on 21 metals, its reflectance near 633 nm missed the measured one by 4 percentage points in the median, but by 19 to 28 in copper, TiN and AuAl₂, and in an earlier test by 38 in VN."}, "notes": ["The spectrum is that of independent particles, without local fields or spin–orbit coupling. The free electrons' damping isn't calculated, but taken as 0.1 eV. The transitions between bands are smeared by 0.1 eV, and their lifetimes, which would smooth peaks and dips, are left out.", "A reflectance is a flat surface's at normal incidence, and the colour is that of its mirror reflection in daylight. They and ε are means over polarisations. The film is free-standing and has that mean ε, and the sunlight is AM1.5G. The sphere is far smaller than the wavelength, and a value for a range is a mean over photon energy. The dip is the lowest clear local minimum from 390 to 750 nm, and its place is only rough.", "r²SCAN puts the filled d bands of Cu too high, so any transitions from them begin too low, in a true metal by some tenths of an eV.", "The lowest plasmon is taken as the first energy at which ε₁ rises through zero with an ε₂ under 2, or under 5 if that zero is sharp. The strongest peak of energy loss can lie far higher. Over 8 eV ε₁ often grazes zero, so the plasmon can be many eV wide, and another zero could have counted. Its energy hasn't been tested against measurement."], "values": {"unscreened_plasma_energy_of_free_electrons_eV": 3.99, "least_unscreened_plasma_energy_over_polarisations_eV": 3.79, "polarisation_of_plasmon_and_onset": "none, as they are those of the mean ε", "lowest_plasmon_eV": 12.37, "interband_onset_eV": null, "reflectance_percent": {"450 nm": 50, "550 nm": 49, "633 nm": 51, "650 nm": 52}, "permittivity_at_633_nm": {"ε1": 0.61, "ε2": 18}, "dip_in_reflectance": {"wavelength_nm": 480, "reflectance_percent": 48}, "interband_ε2": {"0.5 eV": 24, "0.75 eV": 16, "1 eV": 16, "1.25 eV": 21, "1.5 eV": 21, "2 eV": 17, "3 eV": 14, "5 eV": 7.2}, "colour_CIELAB": {"L*": 76, "a*": 2, "b*": 0, "C*": 2}, "sunlight_absorbed_by_an_opaque_piece_percent": 47, "daylight_through_a_10_nm_film_percent": 27, "width_of_hyperbolic_range_eV": 0.0, "absorption_of_a_small_sphere_in_water_um2_per_um3": {"400 to 700 nm": 16, "700 to 1350 nm": 6.1}, "mean_interband_ε2_from_800_to_2500_nm": 19}, "structure": {"cell": {"a": 3.544, "c": 7.546}, "sites": [["Y", "2g", 0, 0, 0.2232], ["Cu", "1c", 0.5, 0.5, 0], ["In", "1d", 0.5, 0.5, 0.5]], "relaxed_in": "r²SCAN", "starting_structure": "a guess, made by putting other elements into a known structure and scaling its cell"}, "ground_state": {"method": "r²SCAN", "program": "dft", "energy_above_hull_meV_per_atom": 46, "magnetic_order": "none"}, "notes_on_the_results": {"notes": ["The free electrons' plasma energy is 3.99 eV (4.1 across c and 3.8 along c). The mean ε₁ first rises through zero at 0.93 eV, but with an ε₂ of 17 that is too damped to count as a plasmon. The lowest zero that is sharp, or has little loss, is the plasmon at 12.37 eV.", "Up to 8 eV, the mean ε₂ of the transitions between bands has a local peak of 22 at 1.6 eV. It is already over 1 at 0.3 eV, the lowest energy that is looked at, so no onset is given. A clear window, in which it stays under 1 just above the plasmon, is looked for only where the plasmon lies under 5 eV.", "The absorption of a small sphere of it in water has no strong, clear peak between 0.5 and 5 eV, but rises to 72 μm² per μm³ by 5 eV. The sphere's plasmon needs ε₁ near −3.5 and a small ε₂.", "From 2.51 eV to 2.87 eV, ε₁ is negative for one polarisation and positive for another, and that is the widest of several such stretches. But to count as hyperbolic it has to be larger in size than ε₂ in both, and no such range is 0.05 eV wide. Within that stretch it comes nearest at 2.71 eV, where ε is 1.7 + 15i across c and −1.8 + 16i along c."]}, "run_times": {"this_property": ["r²SCAN single point with independent-particle optics (4 atoms, 576 k-points, 67 bands, k·p interpolation between the k-points): 43 s on 4 vCPUs (AMD EPYC)."]}}